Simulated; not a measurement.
{"formula": "MnGeP2", "space_group": "I-42d", "property": "the band gap in LAK, TASK, mTASK or HLE17, semilocal stand-ins for a hybrid", "method": {"name": "a meta-GGA made for gaps, starting from the crystal as relaxed in r²SCAN", "program": "VASP 6.6.1", "settings": {"functional": "LAK"}, "run_in": "LAK", "in_general": "Each meta-GGA is self-consistent on the ground state's structure and magnetic order, without spin–orbit coupling. Against measured gaps, our mean signed errors for s–p semiconductors and for insulators over 4.5 eV were: TASK +0.1 and −0.5 eV, mTASK +0.4 and +0.5, LAK −0.2 and −2.4, HLE17 −0.3 and −1.7, and r²SCAN −0.6 and −2.5. All were low for oxides with empty d shells, and TASK averaged −0.7 in oxides and fluorides. VASP gives the levels, and our own scripts find the band edges. Any check in GPAW calls Libxc through a wrapper of our own for LAK and HLE17, and makes some of its PAW files afresh."}, "values": {"band_gap_in_LAK_in_eV": 1.39, "excess_of_the_least_direct_gap_over_the_band_gap_in_LAK_in_eV": 0.33}, "structure": {"cell": {"a": 5.578, "c": 10.585}, "sites": [["Mn", "4a", 0, 0, 0], ["Ge", "4b", 0, 0, 0.5], ["P", "8d", 0.2631, 0.25, 0.125]], "relaxed_in": "r²SCAN", "starting_structure": "a calculated one from the Alexandria database"}, "notes_on_the_results": {"notes": ["Band gap in LAK, by VASP, on the structure and in the magnetic order that r²SCAN gave: 1.39 eV, indirect, from Γ to the zone-boundary point k = (0, 0, 1). The least direct gap is 1.72 eV, at a point near k = (0.16, 0.02, 1). Here k is in the reciprocal axes of the conventional cell.", "Band gap in r²SCAN itself, by our DFT code in the ground state: 1.11 eV, indirect, from Γ to the zone-boundary point k = (0, 0, 1).", "Moments within atomic spheres in LAK: Mn 3.99 μB (r²SCAN has 3.91)."]}, "run_times": {"this_calculation": ["VASP, LAK ground state and band-edge search, including its r²SCAN start (8 atoms, 75 k-points, spin-polarised): 6.5 min on 16 vCPUs (Intel Xeon)."]}}